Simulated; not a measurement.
{"formula": "MgNiGe2", "space_group": "Cmcm", "property": "relaxed structure and formation energy", "method": {"name": "r²SCAN", "program": "dft", "known_error": "On alloys and other crystals with few anions or none in our tests, it missed measured formation enthalpies by 0.05 eV per atom and volumes by 1.5% on average. Its competing phases and elements may have used any of our builds. Put on one zero, their energies agreed within 0.13 meV per atom in nine of ten, but about one magnetic run in fifty ended in another state."}, "notes": ["A learned potential took the relaxation's first steps, and DFT finished it. No distortion of lower symmetry was looked for, except any that an order of spins or orbitals brings, so the crystal may be unstable against one.", "The hull is built from a list of measured and predicted phases of these elements, in the same method. Most of those were relaxed by a learned potential and then loosely by DFT, which in a few left the potential's cell as it was.", "In our tests the cohesive energies of 22 transition metals missed by 0.4 eV per atom on average, and a compound carries its elements' errors in proportion.", "The states at the Fermi level are averaged over about 0.1 eV.", "The formation energy is relative to hcp Mg, ferromagnetic fcc Ni and diamond Ge."], "values": {"formation_energy_eV_per_atom": -0.187, "energy_above_hull_meV_per_atom": 85, "cohesive_energy_eV_per_atom": 3.72, "band_gap_eV": 0.0, "states_at_fermi_level_per_eV_per_atom": 0.31, "unenhanced_sommerfeld_coefficient_mJ_per_K2_per_mol_of_atoms": 0.73, "density_g_per_cm3": 6.07, "volume_Å3_per_atom": 15.6, "magnetic_order": "none", "dimensions_of_bonding": 3, "is_polar": false, "nearest_neighbours_Å": {"Ni–Ge": 2.46, "Mg–Ni": 2.62}, "neighbours": {"Mg": "3 Ni (1 at 2.62 and 2 at 2.77 Å) and 10 Ge (4 at 2.92, 4 at 3.07 and 2 at 3.09 Å)", "Ni": "6 Ge (4 at 2.46 and 2 at 2.49 Å) and 3 Mg (1 at 2.62 and 2 at 2.77 Å)", "Ge": "3 Ni (2 at 2.46 and 1 at 2.49 Å), 4 Ge (1 at 2.77, 2 at 2.78 and 1 at 2.95 Å) and 5 Mg (2 at 2.92, 2 at 3.07 and 1 at 3.09 Å)"}, "shortest_distances_of_other_pairs_Å": {"Mg–Mg": 3.72, "Ni–Ni": 3.72}, "lowest_mixture_of_other_formulas": [{"formula": "MgNiGe", "space_group": "Pnma", "share_of_atoms": 0.75, "formation_energy_eV_per_atom": -0.363, "structure_is_from": "the Materials Project"}, {"formula": "Ge", "share_of_atoms": 0.25}], "energy_above_that_mixture_meV_per_atom": 85}, "structure": {"cell": {"a": 3.715, "b": 9.338, "c": 7.196}, "sites": [["Mg", "4c", 0, 0.0648, 0.25], ["Ni", "4c", 0, 0.7848, 0.25], ["Ge", "8f", 0, 0.3556, 0.0448]], "relaxed_in": "r²SCAN", "before_relaxation": {"source": "a calculated one from the Alexandria database", "space_group": "Cmcm", "cell": {"a": 3.74, "b": 9.412, "c": 7.367}, "sites": [["Mg", "4c", 0, 0.0627, 0.25], ["Ni", "4c", 0, 0.7812, 0.25], ["Ge", "8f", 0, 0.3555, 0.0452]]}}, "notes_on_the_results": {"notes": ["Another structure of this formula, one built by analogy with a form of CaNiGe₂, in space group Cmcm too but with its atoms arranged differently, lies 29 meV per atom above the crystal.", "The relaxed crystal is itself among the listed phases, one from Alexandria.", "No lower state came from starting with parallel or opposed spins."]}, "run_times": {"relaxation_and_ground_state": ["The learned potential PET-OMat, first guess at the structure, which DFT may not use (8 atoms): 9 s on 4 vCPUs (AMD EPYC).", "r²SCAN single point, 8 runs (8 atoms): from 7 s (240 k-points, light settings) to 21 s (240 k-points, spin-polarised, light settings) on 4 vCPUs (AMD EPYC), summing to 1.8 min.", "r²SCAN single point, 4 runs (16 atoms, spin-polarised, light settings): from 10 s to 13 s (both of those: 120 k-points) on 16 vCPUs (AMD EPYC), summing to 44 s.", "r²SCAN relaxation (8 atoms, 288 k-points, 6 steps): 11 s on 16 vCPUs (AMD EPYC).", "r²SCAN single point with band energies (8 atoms, 432 k-points, bands at 295 k-points): 8 s on 16 vCPUs (AMD EPYC).", "Together these used 25 vCPU-minutes."]}}